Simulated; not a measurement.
{"formula": "RbCa(NH2)3", "space_group": "C2/c", "property": "electric field gradients and quadrupole couplings", "method": {"name": "r²SCAN", "program": "dft", "known_error": "In our tests on 74 crystals, 83 quadrupole couplings of various elements lay typically 10% from the measured ones, and within 25% four times in five, though small ones can be far off."}, "notes": ["The gradients are for atoms at rest. Vzz is the tensor's principal value of largest size. A coupling is the size of eQVzz/h, for the isotope's tabulated quadrupole moment Q (Stone, IAEA, INDC(NDS)-0833, 2021). A site's number counts its element's sites in the structure's order.", "Our tests had no ²H, and no ¹⁴N in a molecule. Where water or a CH₃, NH₃ or NH₄ group turns, a measured coupling is an average, and can be far smaller.", "The remaining notes are on the crystal's structure and ground state.", "The gap in r²SCAN is typically 20 to 30% too narrow, by our tests."], "caution": "Some of these results are doubtful; see the notes after them.", "structure": {"cell": {"a": 7.096, "b": 11.754, "c": 6.621, "beta": 110.56}, "sites": [["Rb", "4e", 0, 0.2891, 0.25], ["Ca", "4a", 0, 0, 0], ["N", "4e", 0, 0.8399, 0.25], ["N", "8f", 0.2489, 0.0741, 0.3434], ["H", "8f", 0.1156, 0.2146, 0.8237], ["H", "8f", 0.1634, 0.367, 0.6948], ["H", "8f", 0.1519, 0.4916, 0.6017]], "relaxed_in": "r²SCAN", "starting_structure": "a measured one from the Crystallography Open Database"}, "values": {"sites": {"Rb": {"Vzz_1e21_V_per_m2": 6.73, "asymmetry": 0.18, "isotope": "87Rb", "quadrupole_coupling_size_MHz": 21.7, "highest_NQR_line_MHz": 10.9}, "Ca": {"Vzz_1e21_V_per_m2": -2.96, "asymmetry": 0.37, "isotope": "43Ca", "quadrupole_coupling_size_MHz": 2.92, "highest_NQR_line_MHz": 0.616}, "N1": {"Vzz_1e21_V_per_m2": -7.56, "asymmetry": 0.85, "Vzz_axis": "at 90° to the line to its nearest atom, an H", "isotope": "14N", "quadrupole_coupling_size_MHz": 3.74, "highest_NQR_line_MHz": 3.6}, "N2": {"Vzz_1e21_V_per_m2": -7.69, "asymmetry": 0.78, "Vzz_axis": "at 89° to the line to its nearest atom, an H", "isotope": "14N", "quadrupole_coupling_size_MHz": 3.8, "highest_NQR_line_MHz": 3.59}, "H1": {"Vzz_1e21_V_per_m2": 3.93, "asymmetry": 0.12, "isotope": "2H", "quadrupole_coupling_size_MHz": 0.271, "highest_NQR_line_MHz": 0.212}, "H2": {"Vzz_1e21_V_per_m2": 3.83, "asymmetry": 0.12, "isotope": "2H", "quadrupole_coupling_size_MHz": 0.265, "highest_NQR_line_MHz": 0.207}, "H3": {"Vzz_1e21_V_per_m2": 3.83, "asymmetry": 0.12, "isotope": "2H", "quadrupole_coupling_size_MHz": 0.264, "highest_NQR_line_MHz": 0.207}}}, "ground_state": {"method": "r²SCAN", "program": "dft", "energy_above_hull_meV_per_atom": 0, "magnetic_order": "none"}, "notes_on_the_results": {"notes": ["By Löwdin's projections, N1's p orbital along the axis of Vzz holds 1.78 electrons, and the two across it 1.35 each on average; N2's p orbital along the axis of Vzz holds 1.79 electrons, and the two across it 1.37 each on average. These counts move charge from anions to cations, so they compare only between sites with like neighbours, and to about 0.03 electron. In our tests such counts followed large changes of a gradient, but not always those of about 10%.", "Where the asymmetry is near 1, Vzz's sign and axis say little."]}, "run_times": {"this_property": ["r²SCAN single point with electric field gradients (22 atoms, 180 k-points): 7 s on 16 vCPUs (AMD EPYC).", "r²SCAN single point (22 atoms, 180 k-points): 10 s on 16 vCPUs (AMD EPYC).", "Together these used 4.5 vCPU-minutes."]}}